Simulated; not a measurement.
{"formula": "Na2LiMn(CO3)(PO4)", "space_group": "P2_1/m", "property": "magnetic ground state among collinear orders", "method": {"name": "r²SCAN+U (U = 1.7 eV on Mn)", "program": "dft", "known_error": "On oxides and halides with a U in our tests, it told rightly whether a magnet has a net moment or is an antiferromagnet in 158 of 184, missed measured ordered moments by 0.3 μB on average, and gave an order to 10 of 11 that really have none. Its competing phases and elements may have used any of our builds. Put on one zero, their energies agreed within 0.13 meV per atom in nine of ten, but about one magnetic run in fifty ended in another state."}, "notes": ["The moments are spins alone, and a site's is that within a sphere whose radius is about 0.4 of its atom's shortest bond.", "In our tests on oxides of divalent Mn or Ni, the gap in r²SCAN with a U was mostly too narrow, by up to 1.8 eV."], "caution": "Some of these results are doubtful; see the notes after them.", "values": {"magnetic_order": "antiferromagnetic", "kind_of_order_is_decided_in_this_method": true, "net_moment_μB_per_formula_unit": 0.0, "site_moments_μB": {"Mn": [4.19, -4.19]}, "list_of_orders": [{"order": "the ground state's order (spins opposed in half of the Mn–Mn pairs at 4.73 Å, half at 5.06 Å, all at 5.16 Å and half at 7.39 Å)", "energy_meV_per_magnetic_atom": -2.2}, {"order": "spins opposed in half of the Mn–Mn pairs at 4.73 Å, half at 5.06 Å, none at 5.16 Å and half at 7.39 Å", "energy_meV_per_magnetic_atom": -1.5}, {"order": "spins opposed in none of the Mn–Mn pairs at 4.73 Å, all at 5.06 Å, all at 5.16 Å and all at 7.39 Å", "energy_meV_per_magnetic_atom": -1.4}, {"order": "spins opposed in none of the Mn–Mn pairs at 4.73 Å, all at 5.06 Å, all at 5.16 Å and none at 7.39 Å", "energy_meV_per_magnetic_atom": -1.4}, {"order": "spins opposed in all of the Mn–Mn pairs at 4.73 Å, none at 5.06 Å, all at 5.16 Å and all at 7.39 Å", "energy_meV_per_magnetic_atom": -0.8}, {"order": "parallel spins", "energy_meV_per_magnetic_atom": 0}]}, "structure": {"cell": {"a": 5.16, "b": 6.767, "c": 8.788, "beta": 93.99}, "sites": [["Na", "4f", 0.2154, 0.0063, 0.2484], ["Li", "2e", 0.3773, 0.25, 0.8754], ["Mn", "2e", 0.7038, 0.25, 0.3628], ["C", "2e", 0.7306, 0.25, 0.0581], ["P", "2e", 0.2157, 0.25, 0.5918], ["O", "2e", 0.3195, 0.25, 0.4321], ["O", "2e", 0.4941, 0.25, 0.0993], ["O", "2e", 0.7679, 0.25, 0.9154], ["O", "2e", 0.9152, 0.25, 0.574], ["O", "2e", 0.9213, 0.25, 0.16], ["O", "4f", 0.3106, 0.0692, 0.6877]], "relaxed_in": "r²SCAN+U (U = 1.7 eV on Mn)", "starting_structure": "a calculated one from the Materials Project"}, "ground_state": {"method": "r²SCAN+U", "program": "dft", "energy_above_hull_meV_per_atom": 30}, "notes_on_the_results": {"notes": ["By their coarse meshes of k-points, the list's energies can be several meV off.", "Another structure of this formula, one from the Materials Project in space group P1, lies 7 meV per atom below the crystal.", "Spins are opposed in half of the Mn–Mn pairs at 4.73 Å and in half at 5.06 Å. The spins form alternating (110) layers, 4.1 Å apart.", "This is the lowest state found from ten collinear starts. The list's distances and energies, per Mn, are from rougher runs with fewer k-points, on the structure relaxed from parallel spins. With the full k-points, and relaxed only where that promised a gain, this state lies 2.2 meV per Mn below parallel spins. Relaxing this order promised next to no gain, so its structure is the one to which the parallel start relaxed. The list leaves out further states, from −0.8 up."]}}